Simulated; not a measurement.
{"formula": "CrRuO4", "space_group": "I4_1md", "property": "band gap", "method": {"name": "HSE06, without phonons or spin–orbit coupling", "program": "dft", "known_error": "In our tests on 44 magnetic insulators of 3d metals, HSE06 missed the measured gap, mostly an edge of absorption, by 0.7 eV on average, and was usually too wide."}, "notes": ["Those differ slightly, which adds to the error of any difference between the runs, and can by itself fail a check.", "The least direct gap is taken within one spin.", "HSE06's band edges were sought on its k-mesh, at points where the ground state's bands lie at or near their edges, and where its own levels pointed to a narrower gap. So a place that symmetry doesn't fix is usually taken from those bands, and is only rough.", "An atomic sphere holds only a third to three quarters of a 4d or 5d ion's spin.", "Coordinates of k are in the reciprocal axes of the conventional cell.", "The remaining notes are on the crystal's structure and ground state.", "r²SCAN+U can choose the wrong magnetic order, or give one to a crystal that really has none."], "caution": "Some of these results are doubtful; see the notes after them.", "structure": {"cell": {"a": 6.441, "c": 5.934}, "sites": [["Cr", "4a", 0, 0, 0], ["Ru", "4a", 0, 0, 0.4889], ["O", "8b", 0, 0.1996, 0.2519], ["O", "8b", 0, 0.1925, 0.7469]], "relaxed_in": "r²SCAN+U (U = 1 eV on Cr)", "starting_structure": "a calculated one from the Alexandria database"}, "values": {"band_gap_eV": 0.7, "gap_type": "indirect", "valence_top_at": "near k = (0, 0, 0.64)", "conduction_bottom_at": "near k = (0.2, 0.2, 0)", "least_direct_gap_eV": 0.96, "least_direct_gap_at": "near k = (0, 0, 0.68)", "sizes_of_the_largest_moments_within_atomic_spheres_μB": {"Cr": 2.32, "Ru": 1.47, "O": 0.23}}, "ground_state": {"method": "r²SCAN+U", "program": "dft", "energy_above_hull_meV_per_atom": 0, "band_gap_eV": 0.0, "magnetic_order": "ferrimagnetic"}, "notes_on_the_results": {"notes": ["Both edges belong to the spin of the positive moments.", "HSE06 can hold up moments and open a false gap in a compound of a 4d or 5d metal that is really a metal, as many ruthenates and molybdates are.", "The structure was relaxed as a metal's, since r²SCAN+U leaves it no gap.", "The remaining notes are on the crystal's structure and ground state.", "The crystal comes out as a metal with its U, which suits insulators: a U favours moments, and an order of charges or orbitals that would open a gap can be missed.", "The ground state leaves out spin–orbit coupling, which is strong on Ru, and can change or remove the moments, and with them the order and any gap."]}, "run_times": {"this_property": ["HSE06 single point with band energies, 3 runs (12 atoms, 5×5×5 k-mesh, spin-polarised): from 98 s to 2.0 min (both of those: bands at 10 k-points) on 16 vCPUs (AMD EPYC), summing to 5.4 min.", "PBEsol+U single point, 6 runs (12 atoms, 3×3×3 k-mesh, spin-polarised): 6 to 9 s each on 4 vCPUs (AMD EPYC), summing to 49 s.", "PBEsol+U search for the lowest filling of the orbitals (12 atoms, 3×3×3 k-mesh, spin-polarised, light settings): 6 s on 4 vCPUs (AMD EPYC).", "HSE06 single point with band energies (12 atoms, 5×5×5 k-mesh, bands at 10 k-points, spin-polarised): 5.1 min on 16 vCPUs (AMD EPYC).", "Together these used 2.9 vCPU-hours."]}}